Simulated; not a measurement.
{"material": "amorphous Ge₅₀As₁₄Te₂₆Se₁₀", "nominal_atomic_percent": {"As": 14.0, "Ge": 50.0, "Se": 10.0, "Te": 26.0}, "how_its_cells_were_made": "A learned potential (a NEP) cooled 6 melts of about 100 atoms (starting temperature 1200 K) at 0.7 K/ps, under 0.3 GPa, and another, PET-MAD, annealed them. VASP, in r²SCAN+rVV10 without spin, then relaxed each glass's atoms and volume at 0 K. The melts were cooled under a load, which was chosen to bring six trial glasses near their measured densities. So fast a quench leaves more disorder than a real glass has, and the composition may really crystallise or unmix.", "cell": "Number 3 of 6. One cell's values scatter about the glass's.", "atoms_in_the_cell": {"As": 14, "Ge": 50, "Se": 10, "Te": 26}, "structure": {"method": "A learned potential's quench, last relaxed in r²SCAN+rVV10 by our DFT code.", "cubic_cell_side_angstrom": 14.168, "positions_angstrom": {"As": [[9.94, 4.47, 6.57], [1.39, 12.97, 2.31], [8.23, 12.72, 0.79], [6.12, 8.24, 10.57], [9.64, 6.8, 7.2], [8.8, 13.65, 9.1], [12.34, 7.97, 2.4], [12.72, 4.89, 9.27], [0.33, 9.08, 2.85], [9.7, 6.98, 0.73], [9.64, 4.29, 12.18], [12.93, 8.9, 7.99], [4.41, 9.29, 13.46], [0.11, 13.01, 4.44]], "Ge": [[1.73, 0.37, 14.09], [3.45, 5.45, 7.18], [10.83, 3.52, 10.19], [8.99, 6.45, 11.28], [7.78, 6.79, 9.12], [2.36, 2.37, 9.5], [11.99, 9.57, 5.82], [10.91, 7.96, 11.01], [8.35, 9.75, 2.87], [0.43, 10.79, 13.24], [7.09, 10.44, 11.22], [4.51, 11.63, 0.23], [13.28, 0.88, 8.76], [7.52, 11.55, 9.01], [9.97, 11.01, 6.23], [7.86, 7.19, 13.28], [0.47, 10.71, 8.77], [3.57, 12.21, 3.49], [11.16, 5.48, 13.64], [7.85, 0.92, 5.02], [7.96, 9.61, 13.38], [5.74, 3.83, 0.6], [0.79, 4.9, 3.95], [8.9, 5.62, 2.55], [10.63, 10.43, 10.91], [2.99, 3.65, 12.89], [6.62, 0.24, 1.39], [12.39, 4.22, 6.92], [14.15, 11.11, 1.55], [5.39, 3.76, 7.33], [13.33, 6.01, 5.45], [6.08, 1.67, 13.63], [10.77, 9.8, 2.05], [11.35, 7.43, 4.71], [7.33, 3.77, 2.43], [14.08, 10.52, 4.83], [8.97, 3.17, 8.46], [12.36, 4.21, 1.18], [7.67, 1.12, 7.59], [0.5, 7.53, 6.91], [8.05, 13.02, 12.45], [5.72, 6.1, 13.87], [2.18, 9.07, 9.82], [13.83, 1.5, 12.81], [2.81, 2.05, 5.39], [13.38, 1.95, 6.39], [6.84, 10.72, 1.07], [11.49, 7.0, 8.87], [4.56, 9.14, 8.95], [10.37, 13.23, 7.24]], "Se": [[12.5, 1.91, 0.65], [8.82, 9.81, 7.98], [2.09, 12.44, 12.81], [12.55, 12.81, 8.05], [1.4, 3.11, 7.3], [1.24, 0.21, 9.67], [7.78, 1.27, 12.07], [7.0, 4.43, 9.24], [5.56, 12.2, 12.11], [8.36, 11.49, 4.53]], "Te": [[0.62, 3.8, 11.82], [13.15, 11.47, 11.15], [12.81, 7.19, 12.58], [0.6, 2.29, 3.77], [2.03, 9.58, 6.2], [10.58, 0.96, 5.5], [4.32, 5.62, 11.7], [2.42, 13.41, 5.8], [1.54, 6.6, 9.18], [5.09, 1.28, 8.29], [3.86, 1.22, 12.25], [8.75, 1.71, 1.98], [10.38, 10.55, 13.62], [4.84, 0.4, 3.28], [3.2, 5.72, 4.51], [11.88, 12.17, 2.37], [7.81, 7.43, 4.09], [11.01, 4.25, 3.44], [3.28, 3.61, 1.3], [0.43, 5.54, 1.42], [7.03, 3.55, 5.07], [11.72, 1.15, 11.02], [5.23, 7.51, 7.01], [4.37, 7.68, 1.33], [2.0, 8.65, 12.55], [5.08, 11.59, 8.08]]}}, "density": {"method": "The volume that VASP's r²SCAN+rVV10 gave after the learned potential's quench.", "known_error": "It was about 4% under the measured density in 32 chalcogenide glasses and films.", "g_per_cm3": 5.13}, "thermal_conductivity": {"method": "Calculated by the harmonic theory of Allen and Feldman, in r²SCAN+rVV10 without spin, by our plane-wave PAW DFT code. That relaxed the cell's atoms again at its volume, to 0.003 eV/Å, and found its force constants by perturbation theory, at 300 eV and Γ. They were interpolated to 4×4×4 wavevectors, with the long-ranged forces of the Born charges. A mode's diffusivity sums its couplings to the others by the heat flux, and we gave that sum's delta function a Gaussian's standard deviation of 0.41 meV, which is four spacings of the lower half of the modes. The modes have Bose–Einstein statistics, and the structure is frozen at every temperature. Anharmonicity, the long free paths of sound waves, any electrons' heat and a film's interfaces are left out.", "known_error": "It usually reads low, and it failed its check on changes. For about 35 chalcogenide glasses and films at room temperature, it gave a median of about 0.75 of the measured value, and 0.6 to 1.15 for eight in ten. Most bulk selenides read about 0.7, as did Ge₂Sb₂Te₅, the best-measured film, while one laboratory's films and two Te-rich glasses mostly read high. It followed the changes among bulk Ge–Ga–Se glasses, but among like tellurides it did worse than assuming none. Other temperatures are unchecked, and many such glasses soften or crystallise below 600 K.", "at_300_k_w_per_m_k": 0.173, "along_x_y_and_z_at_300_k_w_per_m_k": [0.172, 0.176, 0.17], "by_temperature_w_per_m_k": {"100 K": 0.155, "150 K": 0.165, "200 K": 0.169, "250 K": 0.171, "300 K": 0.173, "400 K": 0.174, "500 K": 0.174, "600 K": 0.175}}, "dielectric_response": {"method": "Perturbation theory in r²SCAN+rVV10 by our DFT code, on one shifted k-point, with the ions' part from the harmonic modes at Γ. One soft mode can dominate that part in a cell.", "known_error": "These weren't checked against measurements, and defect levels in a quenched cell's gap can inflate them. In 99 chalcogenide cells the electronic constant was a median 6% above that of a method in VASP, and the static one 9%. In this cell, the program warned that the k-points may be too few for this response.", "electronic_dielectric_constant": 17.4, "static_dielectric_constant": 29.7, "mean_born_charges_e": {"As": -0.58, "Ge": 1.51, "Se": -2.35, "Te": -1.69}}, "run_times": ["r²SCAN+rVV10 relaxation, perturbation theory with a field and Allen–Feldman sums in our DFT code (100 atoms): 1,095 s on 16 vCPUs (AMD EPYC)."]}